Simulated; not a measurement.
{"fragment": "Ni(cyclo[CCHCHCHCH])", "formula": "NiC5H4", "face": "Ni₂Al₃(10-11)", "about": "Part of a network of reactions for the thermal atomic layer deposition of Ni2Al3 on itself. The slab was cut from the crystal at rev-vdW-DF2's lattice (a = 4.023, c = 4.895 Å), and is 8.5 Å thick, with its lowest 56% of atoms held and Al outermost. In rev-vdW-DF2 it had the lowest surface energy of 27 endings of 9 low-index faces that aren't polar, each in its smallest cell, at chemical potentials midway between those of the film's equilibria with its two neighbouring solids. In rev-vdW-DF2's tests of this slab with Cl, CO and an adatom, a finer k-mesh than the energies' moved an energy of adsorption by up to 0.01 eV (0.9%), a wider cell (where the site was the same) by 0.01 eV (0.9%), and more held layers by 0.04 eV (2.9%), where the percentages are of those energies' mean size.", "method": "Plane-wave PAW DFT. rev-vdW-DF2 made the structures and vibrations, from starts that learned potentials proposed, and r²SCAN+rVV10, optB88-vdW and RPBE are single points on those structures. optB88-vdW is close kin to rev-vdW-DF2, so their agreement shows little, and RPBE has no dispersion, so it binds large fragments too weakly. A star marks what is adsorbed. Each fragment is alone in its cell on a clean face, where a film that grows is crowded and rough. Energies are electronic, with no zero-point energy unless they say so. The slab is Al60Ni30, with its lowest 50 atoms held, in a cell of 1.21 nm² by 25 Å, with a dipole correction. Its k-mesh is 2×2 shifted for structures and 3×3 for energies, which are extrapolated from a Gaussian smearing of 0.2 eV. Each energy had a search for lower electronic states. rev-vdW-DF2's also tested for a magnet, and the other methods have spin only where it found one. Free molecules and solids were relaxed in rev-vdW-DF2 too, in cells and meshes of their own, and each method has one cutoff for them and the slab. Atoms count as bonded within 1.22 times the sum of their covalent radii plus 0.1 Å, and hollows of different stacking aren't told apart. Wavenumbers are with the slab held still, so by the reduced mass the stretch of a bond to one of its atoms is too low, by up to about half where that atom is much the lighter.", "search": "The learned potential PET-MAD relaxed 112 starts, which were made by docking it at random sites. It then tried 96 changes to the lowest. Another learned potential relaxed 144 more starts. DFT relaxed 5 of the proposed structures.", "known_errors": ["Against 9 binding energies of H, O and small molecules on Ru, Rh and Ir, derived from measurements, the mean absolute error was 0.33 eV (29% of the mean size) in rev-vdW-DF2, 0.49 (43%) in r²SCAN+rVV10, 0.33 (29%) in optB88-vdW and 0.29 (25%) in RPBE. In rev-vdW-DF2, all of them were too strong. RPBE's error is mostly that of NH₃ and two alkanes, which it binds too weakly or not at all. In rev-vdW-DF2, 7 differences between them of over 0.2 eV (0.61 on average) were 25% off, and 100% had the right sign. So rev-vdW-DF2 missed our pass mark (0.2 eV and 25%, with differences under 50% off and 85% right in sign). Trends between faces are barely tested. No measured case had a halogen, a precursor or a large ligand, or was on Mo or a compound.", "In all 26 whole reactions that were checked against tabulated enthalpies (of metal halides, carbonyls and RuO₄), all four methods put the way from the gaseous precursor to the film too far uphill, by a mean 1.6 to 1.9 eV a molecule (47% to 57% of the mean size). Their spread doesn't show this error, and how it's shared among the steps is unknown.", "A random 75 early fragments were searched again, about three times as hard and from another seed. In rev-vdW-DF2 that found a state over 0.1 eV lower (3% of a mean formation energy) in 6 of them, by at most 0.8 eV. The larger ones among them had had about 50 to 65 starts on PET-MAD, where later ones have 112."], "first_starts_that_became_something_else_on_PET-MAD": {"Ni(cyclo[CCCHCHCH])* + H*": 1}, "formation_energy_eV": {"reaction": "Ni(solid) + 5 CH4(g) → Ni(cyclo[CCHCHCHCH])* + 8 H2(g)", "rev-vdW-DF2": 4.23, "r²SCAN+rVV10": 4.86, "optB88-vdW": 4.18, "RPBE": 5.35, "range": "1.17 eV, 25% of their mean size (0.68 eV without RPBE)", "signs": "agree"}, "in_rev-vdW-DF2": {"bonded": "Ni to 4 Al; C to 1 Al", "bonds_to_the_slab_Å": {"Ni1–Al(s)": [2.32, 2.39, 2.39, 2.6], "C2–Al(s)": [1.99]}, "own_bonds_Å": {"Ni1–C2": 2.08, "Ni1–C3": 2.1, "C2–C3": 1.45, "Ni1–C5": 2.17, "C3–C5": 1.43, "Ni1–C7": 2.17, "C5–C7": 1.42, "Ni1–C9": 2.1, "C2–C9": 1.45, "C7–C9": 1.43}, "bader_charge_e": -2.42, "bader_charges_e": {"Ni1": -1.38, "C2": -0.71, "C3": -0.13, "C5": -0.1, "C7": -0.1, "C9": -0.13}, "work_function_eV": {"clean": 3.87, "with_it": 3.89}, "largest_move_of_a_slab_atom_Å": 0.56, "poses_and_their_eV_above_it_on_the_structures_mesh": [["Ni to 4 Al; C to 1 Al", 0.0], ["Ni to 4 Al and 1 Ni; C to 1 Al", 0.27], ["Ni to 4 Al; C to 1 Al (×2)", 0.28], ["Ni to 4 Al; C to 2 Al", 0.34], ["Ni to 4 Al and 1 Ni; C to 2 Al (×2); C to 1 Al (×2)", 0.67]], "structure_Å": "Ni1 0.00 0.00 1.54; C2 0.99 1.67 2.27; C3 -0.36 1.64 2.81; H4 -1.12 2.39 2.63; C5 -0.54 0.46 3.59; H6 -1.45 0.17 4.11; C7 0.68 -0.26 3.58; H8 0.88 -1.20 4.10; C9 1.62 0.47 2.79; H10 2.65 0.17 2.61; Al(s) -1.50 1.02 -0.01; Al(s) 1.61 -0.84 -0.02; Al(s) 1.17 1.97 0.31; Al(s) -0.96 -1.60 0.17"}, "run_times": ["a search for a fragment's poses with the learned potential PET-MAD (100 atoms): 623 s on 16 vCPUs (AMD EPYC).", "relaxations with a learned potential, and not DFT (100 atoms): 33 s on one shared H100.", "rev-vdW-DF2 relaxation of a slab, 6 runs (90 to 100 atoms): 31 to 391 s each on 16 vCPUs (AMD EPYC, Intel Xeon).", "rev-vdW-DF2 single point on a slab, with a search for lower electronic states, 3 runs (90 to 100 atoms): 43 to 650 s each on 16 vCPUs (AMD EPYC, Intel Xeon).", "r²SCAN+rVV10 single point on a slab, with a search for lower electronic states, 2 runs (90 to 100 atoms): 135 to 152 s each on 16 vCPUs (AMD EPYC).", "optB88-vdW single point on a slab, with a search for lower electronic states, 2 runs (90 to 100 atoms): 32 to 52 s each on 16 vCPUs (AMD EPYC).", "RPBE single point on a slab, with a search for lower electronic states, 2 runs (90 to 100 atoms): 42 to 50 s each on 16 vCPUs (AMD EPYC).", "rev-vdW-DF2 force constants of an adsorbate by finite differences in the DFT code, 2 runs (100 atoms): 527 to 639 s each on 16 vCPUs (AMD EPYC)."]}